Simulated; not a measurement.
{"formula": "FeNiPtCu", "space_group": "I-4m2", "property": "plasma frequency and Fermi velocity", "method": {"name": "r²SCAN", "program": "The DFT code and BoltzTraP2 26.3.1", "known_error": "In our tests on 28 metals, its plasma frequencies missed the measured ones by 13% in the median and were mostly too high, most of all in the magnets Fe and FeSn, at 1.7 and 2.6 times the measured."}, "notes": ["BoltzTraP2 interpolated the bands from 380 irreducible k-points. The sums over the Fermi surface are at 300 K, without spin–orbit coupling. The plasma frequency is Drude's, unscreened. All electrons are taken to have one mean free path λ, which isn't calculated. Correlations that make electrons heavier are left out.", "These are the figures of the magnetic order that is given, and can change much with that order.", "The remaining notes are on the crystal's structure and ground state.", "r²SCAN puts the magnetic metals Cr, Fe and Co too low in energy beside many of their compounds, so one that has been made can seem unstable, most of all where that element is among its competing phases.", "r²SCAN can give a metal moments that are too large, or that the real one lacks, and can choose the wrong order."], "values": {"plasma_frequency_eV": 6.07, "rms_fermi_velocity_1e5_m_per_s": 6.36, "resistivity_times_mean_free_path_1e-16_ohm_m2": 9.72, "lowest_plasma_frequency_eV": 5.64, "highest_plasma_frequency_eV": 6.84, "resistivity_times_mean_free_path_along_best_axis_1e-16_ohm_m2": 7.21, "resistivity_times_mean_free_path_along_worst_axis_1e-16_ohm_m2": 11.8, "spin_polarisation_of_current_percent": 44}, "structure": {"cell": {"a": 3.755, "c": 7.062}, "sites": [["Fe", "2a", 0, 0, 0], ["Ni", "2c", 0, 0.5, 0.25], ["Pt", "2d", 0, 0.5, 0.75], ["Cu", "2b", 0, 0, 0.5]], "relaxed_in": "r²SCAN", "starting_structure": "a calculated one from the Alexandria database"}, "ground_state": {"method": "r²SCAN", "program": "dft", "energy_above_hull_meV_per_atom": 9, "magnetic_order": "ferromagnetic"}, "notes_on_the_results": {"notes": ["The plasma frequency is 5.64 eV in the ab plane and 6.84 along c, with a root mean square of 6.07.", "The resistivity times λ is 11.8 × 10⁻¹⁶ Ω m² in the ab plane and 7.21 along c, with a harmonic mean of 9.72.", "The mean plasma frequency is 5.15 eV for the majority spin and 3.21 eV for the minority spin, which add in squares. In these sums the two spins have 0.12 and 0.31 states per eV and atom, with root-mean-square velocities of 10.1 and 3.98 × 10⁵ m/s. With one relaxation time, the current's spin polarisation is 44%, in favour of the majority spin.", "The remaining notes are on the crystal's structure and ground state.", "The crystal's relaxation began in space group F-43m with 4 atoms in the primitive cell, and didn't keep that symmetry."]}, "run_times": {"this_property": ["r²SCAN single point with band energies, 3 runs (4 atoms, 4,500 k-points, spin-polarised): from 15 s (bands at 380 k-points) to 26 s (bands at 320 k-points) on 16 vCPUs (AMD EPYC), summing to 57 s.", "BoltzTraP2, band interpolation and Boltzmann transport, 2 runs (4 atoms, 6 bands): 12 s (163 irreducible k-points) and 12 s (380 irreducible k-points) on 4 vCPUs (AMD EPYC).", "Together these used 17 vCPU-minutes."]}}